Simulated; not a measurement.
{"formula": "Co3Al2Si3O12", "space_group": "Ia-3d", "property": "the elastic constants, and the bulk, shear and Young's moduli", "method": {"name": "small strains, starting from the crystal as relaxed in vdW-DF2", "program": "VASP 6.6.1", "run_in": "vdW-DF2", "as_run": ["VASP strained the relaxed crystal, in vdW-DF2."], "in_general": "The cell is strained slightly along each independent direction, its atoms are relaxed, and the elastic constants are read from the stresses, in the ground state's own method and magnetic order. The moduli are Hill's means for a dense polycrystal at 0 K. They say how a perfect crystal gives at first, and nothing of when it yields or breaks. Our DFT code, VASP or ABINIT gives the forces and stresses, and our own scripts fit the constants to them. Outside our DFT code they also relax the atoms, and they correct VASP's stress for its cutoff."}, "notes": ["VASP strained the relaxed crystal, in vdW-DF2."], "values": {"bulk_modulus_in_GPa": 156, "shear_modulus_in_GPa": 79, "Young's_modulus_in_GPa": 204}, "structure": {"cell": {"a": 11.719}, "sites": [["Co", "24c", 0.125, 0, 0.25], ["Al", "16a", 0, 0, 0], ["Si", "24d", 0.375, 0, 0.25], ["O", "96h", 0.0341, 0.0494, 0.6529]], "relaxed_in": "vdW-DF2", "starting_structure": "a measured one from the Crystallography Open Database"}, "notes_on_the_results": {"notes": ["Elastic constants in GPa (atoms relaxed under strains of about 1%): C₁₁ = 268, C₁₂ = 100, C₄₄ = 76.5.", "A polycrystal, by Hill's mean: bulk modulus 156 GPa, shear modulus 79.3 GPa, Young's modulus 204 GPa, Poisson's ratio 0.28."]}, "run_times": {"this_calculation": ["The learned potential PET-OMat, finite-difference Hessian to precondition DFT's relaxation, 3 runs (80 atoms): 12 to 24 s each on 4 vCPUs (AMD EPYC), summing to 59 s.", "VASP, vdW-DF2 relaxation in a fixed cell for the elastic constants, 3 runs (80 atoms, 3×3×3 k-mesh, spin-polarised): from 30 min (2 steps) to 7.1 h (6 steps) on 32 vCPUs (AMD EPYC), summing to 8.7 h.", "Together these used 278 vCPU-hours."]}}